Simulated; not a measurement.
{"material": "Al0.67Sc0.33N with Hf on 2.08% of the cation sites and C on 2.08% of the anion sites, stress-free", "series": ["Wurtzites with 1 Hf on cation sites and 1 C on anion sites, in a cell of 48 formula units, stress-free: the host changes", "Al0.67Sc0.33N with 1 X on cation sites and 1 C on anion sites, in a cell of 48 formula units, stress-free: the element X changes", "Al0.67Sc0.33N with n Hf on cation sites and n C on anion sites, in a cell of 48 formula units, stress-free: the number n changes"], "method": "Plane-wave PAW DFT in our DFT code, with static nuclei, in a neutral periodic cell of 48 formula units, Al31Sc16HfCN47. Structures were searched with the learned potential PET-MAD, which also proposed the steps, and relaxed on r²SCAN+rVV10's forces at the k-point (¼, ¼, ¼). Values in r²SCAN, PBEsol and LDA are each relaxed again in that functional, on its own lattice, and HSE06's are single points on the r²SCAN+rVV10 structures. Energies, gaps and charges are taken on four k-points that include Γ, after a search for lower electronic states, which also tries spin in the main method, and in the others if the gap is narrow. A gap is between the last filled and the first empty level there, a defect's included. The smooth cutoff is centred at 570 eV, or 510 eV in HSE06. The cell's size and c/a are free, and it keeps its hexagonal shape. The cations are in one fixed quasi-random arrangement. Coordinations are Hoppe's effective ones, with their weighted bond lengths. The dopants' and vacancies' sites aren't searched again in the reversed state, so it can differ in energy. Uniform reversal is a climbing elastic band on which the columns of atoms along c are held in step. The atoms are otherwise free. A barrier is its top over the starting state. That top wasn't tested for a second unstable direction, so a lower way may lie beside it. The polarisation is half the charge that a reversal moves along c, by Berry phases. Those phases, and the images' and the reversed state's energies, are at (¼, ¼, ¼). The steepest slope is the field along c at which the band's own path would run downhill throughout. Nothing is relaxed in a field, so it only estimates the intrinsic coercive field. Real films switch by nuclei and moving walls, at lower fields. The free path holds no atoms, and its barrier depends on the cell's size. It was searched with PET-MAD, on which its way between the saddles rests. The other methods have only the saddle that is highest in the main one.", "known_errors": ["The checks against measurements give mean differences, for r²SCAN+rVV10 unless another method is named. Our marks were set beforehand. A value's is in brackets, and changes between compositions or stresses have to be within 50% of their size, with 80% going the right way.", "The polarisation, against the remanent one of AlScN, AlBN, AlYN, AlGdN, GaScN and ZnMgO films: 7% off on 15 values (mark 10%); the changes are 37% off; 6 of 6 go the right way. This met our marks.", "The steepest slope of a uniform reversal's energy against its polarisation, in stress-free cells, against alloy films' coercive fields: 4.0 times as large on 9 values (mark 50%). This missed our marks. In clamped AlScN it's 6 times. Films switch by nuclei and moving walls.", "That slope's relative changes, against those of coercive fields: the changes are 39% off; 12 of 14 go the right way. This met our marks.", "Barriers have no measured values. Other dopants weren't checked, nor the effects of vacancies.", "VASP's r²SCAN+rVV10 differs by 1% on 6 barriers (of 228 meV per formula unit on average).", "In undoped crystals, on 24 barriers (of 409 meV per formula unit on average), the differences from the RPA are 3% for r²SCAN+rVV10, 4% for r²SCAN, 8% for PBEsol, 4% for LDA and 2% for HSE06.", "The free path is searched twice, the second time harder, and the lower sound one is kept. ", "Our DFT code warns that the Berry phases' mesh is coarse, but 2×2×4 k-points changed 7 polarisations by 0.2% at most.", "Another quasi-random arrangement of the dopants changed 12 uniform barriers by 4% on average, and 19 meV per formula unit at most."], "starting_state": {"r²SCAN+rVV10": {"a_A": 3.284, "c_A": 4.969, "c_over_a": 1.513, "mean_u": 0.3992, "least_and_most_buckling_of_a_column_A": [0.33, 0.61], "volume_per_cation_site_A3": 23.2, "by_element": {"Al": {"coordination": 4.0, "bond_A": 1.913, "bader_charge_e": 2.49}, "Sc": {"coordination": 4.0, "bond_A": 2.08, "bader_charge_e": 1.88}, "Hf": {"coordination": 4.0, "bond_A": 2.035, "bader_charge_e": 2.29}, "N": {"coordination": 3.8, "bond_A": 1.954, "bader_charge_e": -2.27}, "C": {"coordination": 4.2, "bond_A": 1.997, "bader_charge_e": -3.01}}}, "gap_eV": {"r²SCAN+rVV10": 3.07, "HSE06": 3.84}}, "uniform_reversal": {"by the layered hexagonal structure": {"motion": "Each buckled layer flattens, and buckles the other way.", "barrier_meV_per_formula_unit": {"r²SCAN+rVV10": 79.4, "r²SCAN": 88.7, "PBEsol": 49.6, "LDA": 43.4, "HSE06": 78.2}, "polarisation_uC_per_cm2": {"r²SCAN+rVV10": 104.9, "r²SCAN": 106.2, "PBEsol": 102.0, "LDA": 101.6}, "steepest_slope_as_a_field_there_and_back_MV_per_cm": {"r²SCAN+rVV10": [12.0, 11.0], "r²SCAN": [13.0, 12.1], "PBEsol": [8.4, 7.5], "LDA": [7.9, 6.9]}, "reversed_state's_energy_meV_per_formula_unit": {"r²SCAN+rVV10": 8.3, "r²SCAN": 8.4, "PBEsol": 7.8, "LDA": 8.2}, "r²SCAN+rVV10": {"anions'_mean_travel_against_the_cations_A": 0.999, "effective_charge_of_an_anion_over_that_travel_e": -3.04, "images": {"charge_switched_uC_per_cm2": [0.0, 7.5, 17.3, 31.1, 50.5, 76.6, 107.9, 135.8, 160.6, 179.2, 192.6, 202.3, 209.9], "energy_meV_per_formula_unit": [0.0, 5.2, 20.1, 43.8, 68.2, 78.8, 75.2, 77.7, 69.0, 48.4, 27.4, 13.4, 8.3], "largest_force_left_eV_per_A": 0.04}}, "top": {"r²SCAN+rVV10": {"a_A": 3.42, "c_A": 4.382, "c_over_a": 1.281, "mean_u": 0.4747, "least_and_most_buckling_of_a_column_A": [0.07, 0.14], "volume_per_cation_site_A3": 22.19, "by_element": {"Al": {"coordination": 4.2, "bond_A": 1.96, "bader_charge_e": 2.5}, "Sc": {"coordination": 4.7, "bond_A": 2.11, "bader_charge_e": 1.88}, "Hf": {"coordination": 4.7, "bond_A": 2.08, "bader_charge_e": 2.31}, "N": {"coordination": 4.3, "bond_A": 2.005, "bader_charge_e": -2.28}, "C": {"coordination": 4.9, "bond_A": 2.009, "bader_charge_e": -2.94}}}, "gap_eV": {"r²SCAN+rVV10": 1.65, "HSE06": 2.44}}}}, "lowest_free_path_found": {"search": "PET-MAD relaxed 10 paths, towards 1 reversed state. The one that was kept, by its r²SCAN+rVV10 top, began as the route by the layered hexagonal structure, taken by single columns. It has 16 high summits in PET-MAD, of which r²SCAN+rVV10 refined 1.", "barrier_meV_per_formula_unit": {"r²SCAN+rVV10": 65.3, "r²SCAN": 64.7, "HSE06": 62.6}, "r²SCAN+rVV10": {"barrier_eV_per_cell": 3.13, "barrier_over_the_lowest_uniform_one": 0.82, "columns_at_the_top": {"under a fifth of the way": 10, "on their way": 1, "over four fifths of the way": 13}}, "top": {"r²SCAN+rVV10": {"a_A": 3.32, "c_A": 4.87, "c_over_a": 1.467, "mean_u": 0.5122, "least_and_most_buckling_of_a_column_A": [-0.56, 0.55], "volume_per_cation_site_A3": 23.24, "by_element": {"Al": {"coordination": 3.9, "bond_A": 1.909, "bader_charge_e": 2.49}, "Sc": {"coordination": 4.1, "bond_A": 2.089, "bader_charge_e": 1.89}, "Hf": {"coordination": 4.1, "bond_A": 2.048, "bader_charge_e": 2.32}, "N": {"coordination": 3.8, "bond_A": 1.953, "bader_charge_e": -2.27}, "C": {"coordination": 4.4, "bond_A": 2.016, "bader_charge_e": -3.0}}}, "gap_eV": {"r²SCAN+rVV10": 2.45, "HSE06": 3.25}}}, "changes": {"from": "AlN with Sc on 33.3% of the cation sites, stress-free", "the barrier to uniform reversal by the layered hexagonal structure, in meV per formula unit": {"r²SCAN+rVV10": -2.4, "r²SCAN": -2.5, "PBEsol": -3.1, "LDA": -2.6, "HSE06": -2.1, "methods_agree_on_the_sign": "yes"}, "the barrier on the lowest free path found, in meV per formula unit": {"r²SCAN+rVV10": 5.3, "r²SCAN": 6.6, "HSE06": 5.7, "methods_agree_on_the_sign": "yes among these, but there is no value in PBEsol and LDA"}, "the polarisation that reverses by the layered hexagonal structure, in μC/cm²": {"r²SCAN+rVV10": -5.6, "r²SCAN": -5.1, "PBEsol": -6.4, "LDA": -7.0, "methods_agree_on_the_sign": "yes"}}, "r²SCAN+rVV10_structure_at_the_top_by_the_layered_hexagonal_structure": {"cell_A": [[10.259, 0.0, 0.0], [0.0, 11.846, 0.0], [0.0, 0.0, 8.763]], "fractional_positions": {"Al": "0.9973 0.0123 0.9807; 0.1629 0.2446 0.9802; 0.9965 0.1620 0.2358; 0.9951 0.0074 0.4832; 0.1576 0.2485 0.4822; 0.9947 0.1706 0.7276; 0.1619 0.4124 0.7331; 0.1602 0.9284 0.2322; 0.9928 0.4941 0.4925; 0.9949 0.6679 0.7346; 0.1587 0.9259 0.7330; 0.3326 0.1665 0.2372; 0.5041 0.4107 0.2397; 0.5075 0.2469 0.4815; 0.3381 0.4942 0.9850; 0.5040 0.7454 0.9724; 0.5068 0.9183 0.2378; 0.5101 0.7503 0.4913; 0.5067 0.9128 0.7268; 0.8334 0.2460 0.9780; 0.6695 0.1613 0.2403; 0.6709 0.9991 0.4868; 0.8323 0.2476 0.4854; 0.6729 0.1643 0.7251; 0.8312 0.4133 0.7322; 0.6635 0.4982 0.9819; 0.8343 0.9256 0.2406; 0.6733 0.4987 0.4826; 0.8290 0.7545 0.4912; 0.6726 0.6646 0.7311; 0.8383 0.9239 0.7230", "Sc": "0.1651 0.4058 0.2235; 0.9973 0.4945 0.9634; 0.1666 0.7600 0.9759; 0.1613 0.7587 0.4853; 0.3358 0.9982 0.9810; 0.5044 0.2511 0.9847; 0.3368 0.9987 0.4782; 0.3299 0.1695 0.7243; 0.5080 0.4157 0.7248; 0.3407 0.6695 0.2290; 0.3312 0.4922 0.4759; 0.3352 0.6647 0.7303; 0.6700 0.0005 0.9760; 0.8269 0.4061 0.2279; 0.8275 0.7607 0.9679; 0.6642 0.6677 0.2307", "Hf": "0.9941 0.6708 0.2299", "N": "0.9952 0.0034 0.2205; 0.1627 0.2304 0.2190; 0.9948 0.1677 0.4698; 0.1521 0.4084 0.4667; 0.9991 0.0078 0.7141; 0.1519 0.2523 0.7144; 0.9978 0.1719 0.9647; 0.1793 0.4060 0.9687; 0.9955 0.5002 0.2167; 0.1642 0.7650 0.2205; 0.9856 0.6651 0.4694; 0.1528 0.9304 0.4643; 0.1533 0.7616 0.7225; 0.9968 0.6712 0.9707; 0.1529 0.9326 0.9700; 0.3389 0.0004 0.2243; 0.5037 0.2446 0.2300; 0.3323 0.1785 0.4667; 0.5150 0.4095 0.4675; 0.3339 0.9881 0.7186; 0.5135 0.2415 0.7114; 0.3252 0.1712 0.9705; 0.5021 0.4240 0.9712; 0.3441 0.4907 0.2195; 0.5033 0.7635 0.2142; 0.3443 0.6739 0.4724; 0.5162 0.9101 0.4737; 0.3244 0.4905 0.7184; 0.5151 0.7508 0.7192; 0.3419 0.6598 0.9706; 0.5039 0.9026 0.9605; 0.6679 0.0003 0.2271; 0.8327 0.2322 0.2190; 0.6701 0.1624 0.4713; 0.8302 0.4105 0.4716; 0.6698 0.0001 0.7123; 0.8318 0.2482 0.7149; 0.6774 0.1696 0.9638; 0.8167 0.4062 0.9654; 0.6564 0.4946 0.2204; 0.8302 0.7680 0.2205; 0.6707 0.6661 0.4753; 0.8355 0.9195 0.4752; 0.6795 0.5060 0.7139; 0.8330 0.7562 0.7159; 0.6599 0.6584 0.9622; 0.8469 0.9301 0.9591", "C": "0.9979 0.5011 0.7188"}}, "notes_on_the_results": {"doubts": ["In PBEsol and LDA no saddle was found near the free path's top, so it has no value there."]}, "run_times": ["one route's r²SCAN+rVV10 relaxations and elastic bands in our DFT code, with starts and steps from PET-MAD (96 atoms): 860 s on 8 vCPUs (AMD EPYC 9755).", "a search for paths with PET-MAD, and its r²SCAN+rVV10 saddles in our DFT code, 2 runs (96 atoms): 2,942 to 7,235 s each on 16 vCPUs (AMD EPYC 9755).", "r²SCAN+rVV10 single points in our DFT code, with a search for lower electronic states and Bader charges (96 atoms): 925 s on 8 vCPUs (AMD EPYC 9755).", "the phases, bands and saddle relaxed again in r²SCAN, in our DFT code, with steps from PET-MAD (96 atoms): 716 s on 8 vCPUs (AMD EPYC 9755).", "r²SCAN single points in our DFT code, with a search for lower electronic states (96 atoms): 338 s on 8 vCPUs (AMD EPYC 9755).", "the phases, bands and saddle relaxed again in PBEsol, in our DFT code, with steps from PET-MAD (96 atoms): 696 s on 8 vCPUs (AMD EPYC 9755).", "PBEsol single points in our DFT code, with a search for lower electronic states (96 atoms): 93 s on 8 vCPUs (AMD EPYC 9755).", "the phases, bands and saddle relaxed again in LDA, in our DFT code, with steps from PET-MAD (96 atoms): 632 s on 8 vCPUs (AMD EPYC 9755).", "LDA single points in our DFT code, with a search for lower electronic states (96 atoms): 66 s on 8 vCPUs (AMD EPYC 9755).", "HSE06 single points in our DFT code, with a search for lower electronic states (96 atoms): 56 s on one H100.", "r²SCAN+rVV10 single points in our DFT code, with a search for lower electronic states and Berry phases (96 atoms): 515 s on 8 vCPUs (AMD EPYC 9755).", "r²SCAN single points in our DFT code, with a search for lower electronic states and Berry phases (96 atoms): 570 s on 8 vCPUs (AMD EPYC 9755).", "PBEsol single points in our DFT code, with a search for lower electronic states and Berry phases (96 atoms): 110 s on 8 vCPUs (AMD EPYC 9755).", "LDA single points in our DFT code, with a search for lower electronic states and Berry phases (96 atoms): 106 s on 8 vCPUs (AMD EPYC 9755)."]}